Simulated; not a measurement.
{"formula": "VRh6Al", "space_group": "P4/mmm", "property": "relaxed structure and formation energy", "method": {"name": "r²SCAN", "program": "dft", "known_error": "On alloys and other crystals with few anions or none in our tests, it missed measured formation enthalpies by 0.05 eV per atom and volumes by 1.5% on average. Its competing phases and elements may have used any of our builds. Put on one zero, their energies agreed within 0.13 meV per atom in nine of ten, but about one magnetic run in fifty ended in another state."}, "notes": ["A learned potential took the relaxation's first steps, and DFT finished it. No distortion of lower symmetry was looked for, except any that an order of spins or orbitals brings, so the crystal may be unstable against one.", "The hull is built from a list of measured and predicted phases of these elements, in the same method. Most of those were relaxed by a learned potential and then loosely by DFT, which in a few left the potential's cell as it was.", "In our tests the cohesive energies of 22 transition metals missed by 0.4 eV per atom on average, and a compound carries its elements' errors in proportion.", "The states at the Fermi level are averaged over about 0.1 eV.", "A label such as Rh1 counts that element's sites, in the structure's order.", "The formation energy is relative to bcc V, fcc Rh and fcc Al.", "Our list of phases has no other structure of this formula, so none was compared."], "values": {"formation_energy_eV_per_atom": -0.479, "energy_above_hull_meV_per_atom": 30, "cohesive_energy_eV_per_atom": 5.59, "band_gap_eV": 0.0, "states_at_fermi_level_per_eV_per_atom": 0.67, "unenhanced_sommerfeld_coefficient_mJ_per_K2_per_mol_of_atoms": 1.58, "density_g_per_cm3": 10.67, "volume_Å3_per_atom": 13.53, "magnetic_order": "none", "dimensions_of_bonding": 3, "is_polar": false, "nearest_neighbours_Å": {"Rh–Rh": 2.65, "V–Rh": 2.66, "Rh–Al": 2.68}, "neighbours": {"V": "12 Rh (8 at 2.66 and 4 at 2.68 Å) [cuboctahedron]", "Rh1": "8 Rh at 2.67 Å, 2 V at 2.68 Å and 2 Al at 2.68 Å [cuboctahedron]", "Rh2": "8 Rh (2 at 2.65, 4 at 2.67 and 2 at 2.71 Å), 2 V at 2.66 Å and 2 Al at 2.69 Å [cuboctahedron]", "Al": "12 Rh (4 at 2.68 and 8 at 2.69 Å) [cuboctahedron]"}, "shortest_distances_of_other_pairs_Å": {"V–V": 3.77, "Al–Al": 3.77, "V–Al": 3.79}, "lowest_mixture_of_other_formulas": [{"formula": "VRh5", "space_group": "Cmmm", "share_of_atoms": 0.75, "formation_energy_eV_per_atom": -0.291, "structure_is_from": "OQMD"}, {"formula": "RhAl", "space_group": "Pm-3m", "share_of_atoms": 0.25, "formation_energy_eV_per_atom": -1.167, "structure_is_from": "the Materials Project"}], "energy_above_that_mixture_meV_per_atom": 30}, "structure": {"cell": {"a": 5.358, "c": 3.771}, "sites": [["V", "1a", 0, 0, 0], ["Rh", "2f", 0, 0.5, 0], ["Rh", "4k", 0.2472, 0.2472, 0.5], ["Al", "1c", 0.5, 0.5, 0]], "relaxed_in": "r²SCAN", "before_relaxation": {"source": "a calculated one from the Alexandria database", "space_group": "P4/mmm", "cell": {"a": 5.419, "c": 3.795}, "sites": [["V", "1a", 0, 0, 0], ["Rh", "2f", 0, 0.5, 0], ["Rh", "4k", 0.2478, 0.2478, 0.5], ["Al", "1c", 0.5, 0.5, 0]]}}, "notes_on_the_results": {"notes": ["No lower state came from starting with parallel or opposed spins. The first, coarse run had moments, which died in the relaxation."]}, "run_times": {"relaxation_and_ground_state": ["The learned potential PET-OMat, first guess at the structure, which DFT may not use (8 atoms): 8 s on 4 vCPUs (AMD EPYC).", "r²SCAN single point, 9 runs: from 8 s (8 atoms, 72 k-points, spin-polarised) to 34 s (16 atoms, 216 k-points, spin-polarised, light settings) on 4 vCPUs (AMD EPYC), summing to 2.8 min.", "r²SCAN single point (16 atoms, 216 k-points, spin-polarised, light settings): 13 s on 16 vCPUs (AMD EPYC).", "r²SCAN relaxation, 2 runs (8 atoms, 350 k-points, spin-polarised, 5 steps): 10 to 13 s each on 16 vCPUs (AMD EPYC).", "r²SCAN single point with band energies (8 atoms, 432 k-points, bands at 184 k-points): 19 s on 4 vCPUs (AMD EPYC).", "Together these used 23 vCPU-minutes."]}}